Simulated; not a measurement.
{"formula": "Ta5Rh4Pd", "space_group": "P4/mmm", "property": "orbital make-up of the electronic states", "method": {"name": "r²SCAN, with Löwdin's projections of the states", "program": "our DFT code", "known_error": "In our tests on 61 crystals, our DFT code and VASP agreed within 0.05 eV on a centre and 1 point on a share nine times in ten, but another choice of orbitals often changes a share by 10 to 60% of itself, and typically moves a centre by 0.1 eV, or by 0.3 for an early metal's d and 0.7 for a metal's p."}, "notes": ["Our DFT code projects the states on free atoms' orbitals, made orthogonal by Löwdin's method, and our own script averages over energy, so counts and shares are approximate.", "A shell's centre is the mean energy of the middle 80% of its filled states, over all its element's atoms, and its marks are the means around their 10% and 90% points. Its count includes its share of the bonds, so a formally empty shell has one too.", "Energies are from the Fermi level, and states are counted down to −12 eV, or −17 for Ta 5d. A shell may have gaps between its marks, so its centre is a mean and needn't be a level. Weight in a distant band can pull a mark far out, and the centre too.", "Densities of states are of both spins, and are converged to about 5%, except beside narrow peaks and in dips. Those at the Fermi level are averaged over about 0.1 eV, so beside a steep edge they take in its tail.", "The rest of the states lies in shells that aren't named, such as most elements' outer s, or in no orbital, as between the atoms. Most metals' empty p shells aren't projected on, so their neighbours' counts and shares take in part of that weight.", "These states are calculated without spin–orbit coupling, which would split Ta 5d."], "structure": {"cell": {"a": 2.844, "c": 19.42}, "sites": [["Ta", "1a", 0, 0, 0], ["Ta", "2g", 0, 0, 0.1977], ["Ta", "2g", 0, 0, 0.3949], ["Rh", "2h", 0.5, 0.5, 0.0984], ["Rh", "2h", 0.5, 0.5, 0.297], ["Pd", "1d", 0.5, 0.5, 0.5]], "relaxed_in": "r²SCAN", "starting_structure": "a calculated one from the Alexandria database"}, "values": {"filled_shells": {"Ta 5d": {"electrons_per_atom": 3.9, "centre_eV": -2.6, "lower_mark_eV": -5.2, "upper_mark_eV": -0.4}, "Rh 4d": {"electrons_per_atom": 8.2, "centre_eV": -3.17, "lower_mark_eV": -5.0, "upper_mark_eV": -1.2}, "Pd 4d": {"electrons_per_atom": 9.1, "centre_eV": -3.96, "lower_mark_eV": -5.5, "upper_mark_eV": -2.2}}, "states_at_the_fermi_level_per_eV_per_atom": 0.73, "mean_states_per_eV_per_atom_in_ranges_from_the_fermi_level": {"−1.5 to 0 eV": 0.89, "−0.3 to 0 eV": 0.73, "0 to 0.3 eV": 0.74, "0 to 1.5 eV": 0.65}, "shares_at_the_fermi_level_percent": {"Ta 5d": 63, "Rh 4d": 21, "Pd 4d": 4, "the rest": 12}, "states_at_the_fermi_level_per_eV_per_atom_of_its_element": {"Ta 5d": 0.91, "Rh 4d": 0.38, "Pd 4d": 0.28}}, "ground_state": {"method": "r²SCAN", "program": "our DFT code", "energy_above_hull_meV_per_atom": 42, "magnetic_order": "none"}, "notes_on_the_results": {"notes": ["Within 1.5 eV of the Fermi level the density of states, per eV and atom and averaged over about 0.1 eV, is highest (1.10) at −0.95 eV. Within 1.5 eV of the Fermi level it is lowest (0.51) at +0.90 eV."]}, "run_times": {"this_property": ["Our DFT code, r²SCAN single point with density of states (10 atoms, 432 k-points, 2,116-point k-mesh for the density of states): 22 s on 16 vCPUs (AMD EPYC)."]}}